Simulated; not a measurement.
{"formula": "Cu7Zn", "space_group": "Fm-3m", "property": "optical response and colour of a metal", "method": {"name": "r²SCAN", "program": "dft", "known_error": "In our tests on 21 metals, its reflectance near 633 nm missed the measured one by 4 percentage points in the median, but by 19 to 28 in copper, TiN and AuAl₂, and in an earlier test by 38 in VN."}, "notes": ["The spectrum is that of independent particles, without local fields or spin–orbit coupling. The free electrons' damping isn't calculated, but taken as 0.1 eV. The transitions between bands are smeared by 0.1 eV, and their lifetimes, which would smooth peaks and dips, are left out.", "A reflectance is a flat surface's at normal incidence, and the colour is that of its mirror reflection in daylight. They and ε are means over polarisations. The film is free-standing and has that mean ε, and the sunlight is AM1.5G. The sphere is far smaller than the wavelength, and a value for a range is a mean over photon energy.", "r²SCAN puts the filled d bands of Cu too high, so any transitions from them begin too low, in a true metal by some tenths of an eV.", "The lowest plasmon is taken as the first energy at which ε₁ rises through zero with an ε₂ under 2, or under 5 if that zero is sharp. The strongest peak of energy loss can lie far higher. Over 8 eV ε₁ often grazes zero, so the plasmon can be many eV wide, and another zero could have counted. Its energy hasn't been tested against measurement."], "structure": {"cell": {"a": 7.201}, "sites": [["Cu", "4a", 0, 0, 0], ["Cu", "24d", 0, 0.25, 0.25], ["Zn", "4b", 0.5, 0.5, 0.5]], "relaxed_in": "r²SCAN", "starting_structure": "a calculated one from the Alexandria database"}, "values": {"unscreened_plasma_energy_of_free_electrons_eV": 8.43, "lowest_plasmon_eV": 10.35, "interband_onset_eV": null, "reflectance_percent": {"450 nm": 57, "550 nm": 69, "633 nm": 79, "650 nm": 82}, "permittivity_at_633_nm": {"ε1": -12, "ε2": 6.3}, "interband_ε2": {"0.5 eV": 53, "0.75 eV": 14, "1 eV": 6.1, "1.25 eV": 3.6, "1.5 eV": 2.3, "2 eV": 5.7, "3 eV": 6.5, "5 eV": 6.9}, "plasmonic_quality_−ε1/ε2_at_633_nm": 2.0, "colour_CIELAB": {"L*": 87, "a*": 3, "b*": 11, "C*": 11}, "sunlight_absorbed_by_an_opaque_piece_percent": 18, "daylight_through_a_10_nm_film_percent": 43, "absorption_of_a_small_sphere_in_water_um2_per_um3": {"400 to 700 nm": 28, "700 to 1350 nm": 0.86}, "mean_interband_ε2_from_800_to_2500_nm": 11}, "ground_state": {"method": "r²SCAN", "program": "dft", "energy_above_hull_meV_per_atom": 1, "magnetic_order": "none"}, "notes_on_the_results": {"notes": ["With the transitions between bands, the lowest plasmon lies at 10.35 eV, where the mean ε₁ rises through zero and ε₂, with the free electrons' part, is 1.7.", "Up to 8 eV, the mean ε₂ of the transitions between bands has local peaks of 6.9 at 2.8 eV and 7.2 at 4.0 eV. It is already over 1 at 0.3 eV, the lowest energy that is looked at, so no onset is given. A clear window, in which it stays under 1 just above the plasmon, is looked for only where the plasmon lies under 5 eV.", "Between 0.5 and 5 eV, a small sphere of it in water absorbs with its most prominent peak at 3.37 eV, where its cross-section for each volume is 61 μm² per μm³ and ε is −2.5 + 5.7i. The sphere's plasmon needs ε₁ near −3.5 and a small ε₂."]}, "run_times": {"this_property": ["r²SCAN single point with independent-particle optics (8 atoms, 9×9×9 k-mesh, 105 bands, k·p interpolation between the k-points): 48 s on 4 vCPUs (AMD EPYC)."]}}